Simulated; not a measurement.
{"formula": "Y6Mg2ON", "space_group": "Fm-3m", "property": "relaxed structure and formation energy", "method": {"name": "r²SCAN", "program": "dft", "known_error": "On compounds other than oxides and halides in our tests, it missed measured formation enthalpies by 0.06 eV per atom and volumes by 1.6% on average. Its competing phases and elements may have used any of our builds. Put on one zero, their energies agreed within 0.13 meV per atom in nine of ten, but about one magnetic run in fifty ended in another state."}, "notes": ["A learned potential took the relaxation's first steps, and DFT finished it. No distortion of lower symmetry was looked for, except any that an order of spins or orbitals brings, so the crystal may be unstable against one.", "The hull is built from a list of measured and predicted phases of these elements, in the same method. Most of those were relaxed by a learned potential and then loosely by DFT, which in a few left the potential's cell as it was.", "In our tests the cohesive energies of 22 transition metals missed by 0.4 eV per atom on average, and a compound carries its elements' errors in proportion.", "The states at the Fermi level are averaged over about 0.1 eV.", "Our list of phases has no other structure of this formula, so none was compared."], "structure": {"cell": {"a": 9.719}, "sites": [["Y", "24e", 0.2522, 0, 0], ["Mg", "8c", 0.25, 0.25, 0.25], ["O", "4a", 0, 0, 0], ["N", "4b", 0.5, 0.5, 0.5]], "relaxed_in": "r²SCAN", "before_relaxation": {"source": "a calculated one from the Alexandria database", "space_group": "Fm-3m", "cell": {"a": 9.742}, "sites": [["Y", "24e", 0.2524, 0, 0], ["Mg", "8c", 0.25, 0.25, 0.25], ["O", "4a", 0, 0, 0], ["N", "4b", 0.5, 0.5, 0.5]]}}, "values": {"formation_energy_eV_per_atom": -1.083, "energy_above_hull_meV_per_atom": 9, "cohesive_energy_eV_per_atom": 4.66, "band_gap_eV": 0.0, "states_at_fermi_level_per_eV_per_atom": 0.45, "unenhanced_sommerfeld_coefficient_mJ_per_K2_per_mol_of_atoms": 1.07, "density_g_per_cm3": 4.43, "volume_Å3_per_atom": 22.95, "magnetic_order": "none", "dimensions_of_bonding": 3, "is_polar": false, "nearest_neighbours_Å": {"Y–N": 2.41, "Y–O": 2.45, "Y–Mg": 3.44}, "neighbours": {"Y": "1 N at 2.41 Å, 1 O at 2.45 Å (N–Y–O 180°), 8 Y (4 at 3.41 and 4 at 3.47 Å) and 4 Mg at 3.44 Å", "Mg": "12 Y at 3.44 Å [cuboctahedron]", "O": "6 Y at 2.45 Å [OY₆ octahedron]", "N": "6 Y at 2.41 Å [NY₆ octahedron]"}, "lowest_mixture_of_other_formulas": [{"formula": "YMg", "space_group": "Pm-3m", "share_of_atoms": 0.4, "formation_energy_eV_per_atom": -0.112, "structure_is_from": "the Materials Project"}, {"formula": "Y6ON5", "space_group": "C2/m", "share_of_atoms": 0.24, "formation_energy_eV_per_atom": -2.211, "structure_is_from": "Alexandria"}, {"formula": "Y", "share_of_atoms": 0.227}, {"formula": "Y2O3", "space_group": "Ia-3", "share_of_atoms": 0.133, "formation_energy_eV_per_atom": -3.871, "structure_is_from": "the Materials Project"}], "energy_above_that_mixture_meV_per_atom": 9}, "notes_on_the_results": {"notes": ["The formation energy is relative to hcp Y (ferromagnetic in r²SCAN, unlike the real metal; the moments lower that metal by about 40 meV per Y atom), hcp Mg, O₂ molecules and N₂ molecules.", "No lower state came from starting with parallel or opposed spins."]}, "run_times": {"relaxation_and_ground_state": ["The learned potential PET-MAD, first guess at the structure, which DFT may not use (10 atoms): 16 s on 4 vCPUs (Intel Xeon).", "r²SCAN single point, 9 runs (10 atoms): from 4 s (6×6×6 k-mesh, light settings) to 40 s (5×5×5 k-mesh, spin-polarised, light settings) on 4 vCPUs (AMD EPYC), summing to 1.8 min.", "r²SCAN single point, 3 runs (20 atoms, 108 k-points, spin-polarised, light settings): 10 to 14 s each on 16 vCPUs (AMD EPYC), summing to 35 s.", "r²SCAN relaxation (10 atoms, 6×6×6 k-mesh, 4 steps): 14 s on 4 vCPUs (AMD EPYC).", "r²SCAN single point with band energies (10 atoms, 6×6×6 k-mesh, bands at 45 k-points): 14 s on 4 vCPUs (AMD EPYC).", "Together these used 19 vCPU-minutes."]}}